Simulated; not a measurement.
{"formula": "Hg3AsS4Cl", "space_group": "P6_3mc", "property": "relaxed structure and ground state", "method": {"name": "r²SCAN-L", "program": "VASP 6.6.1", "in_general": "The crystal is relaxed with density functional theory in VASP, a plane-wave PAW code, using r²SCAN-L, a meta-GGA functional that takes the density's Laplacian in place of the orbitals' kinetic energy, with spin. DFT starts from a learned potential's guess (PET-MAD or PET-OMat) where that lies near the starting structure, and from the starting structure too where the guess goes far. A few collinear magnetic orders are tried wherever a moment survives, and the relaxation keeps the starting symmetry unless such an order lowers it. All this is at 0 K, for perfectly ordered crystals, without zero-point energy, spin–orbit coupling, a Hubbard U or long-range dispersion forces. VASP gives the energies, forces and stresses, and our own optimiser moves the atoms and the cell, with the stress corrected for the finite cutoff. With moments it converges badly in VASP at these settings. In our tests on 16 small magnets a tenth of its runs failed, and only four crystals had a result after four or more hours on 16 CPUs. Four elements that it doesn't take here converged in it to energies that seem too low by over 0.1 eV per atom, and a compound could do the same.", "caveats": ["In our tests this functional took one or more elements, which it isn't run on, to energies that seem too low by over 0.1 eV per atom. A compound could do the same."]}, "values": {"volume_Å3_per_atom": 25.31, "density_g_per_cm3": 6.13, "formation_energy_eV_per_atom": -0.299, "band_gap_eV": 1.54, "least_direct_gap_eV": 1.91, "magnetic_order": "none"}, "structure": {"cell": {"a": 7.553, "c": 9.223}, "sites": [["Hg", "6c", 0.4968, 0.5032, 0], ["As", "2a", 0, 0, 0.0156], ["S", "2b", "1/3", "2/3", 0.1371], ["S", "6c", 0.148, 0.852, 0.3826], ["Cl", "2b", "1/3", "2/3", 0.7112]], "relaxed_in": "r²SCAN-L", "starting_structure": "a measured one from the Crystallography Open Database", "before_relaxation": {"space_group": "P6_3mc", "cell": {"a": 7.431, "c": 9.003}, "sites": [["Hg", "6c", 0.4959, 0.5041, 0], ["As", "2a", 0, 0, 0.0227], ["S", "2b", "1/3", "2/3", 0.1387], ["S", "6c", 0.1486, 0.8514, 0.3859], ["Cl", "2b", "1/3", "2/3", 0.7193]]}}, "measured": ["Measured at an unlisted temperature: a = 7.431 Å and c = 9.003 Å (Inorganic Chemistry, 2000; COD 4321633). The relaxed volume is 5.8% larger. In the measured cell, the relaxed fractional coordinates put every atom within 0.05 Å of its measured place."], "notes_on_the_results": {"notes": ["Relaxed Hg₃AsS₄Cl: space group P6_3mc, 18 atoms in the primitive cell, 25.31 Å³ per atom, 6.13 g/cm³", "Neighbours: Hg has 3 S (1 at 2.48 and 2 at 2.57 Å) and 2 Cl at 2.95 and 3.42 Å. As has 3 S at 2.29 Å [AsS₃ trigonal pyramid]. S1 has 3 Hg at 2.48 Å. S2 has 1 As at 2.29 Å and 2 Hg at 2.57 Å. Cl has 6 Hg (3 at 2.95 and 3 at 3.42 Å). The shortest Hg–Hg distance is 3.70 Å and Hg–As 3.78 Å.", "The strongest bonds, judged by their lengths, form layers, and the shortest contact between those is S–S at 3.32 Å.", "Formation energy: −0.299 eV per atom, from fcc Hg (space group Fm-3m, not its usual form), grey As (space group R-3m), orthorhombic S₈ (space group Fddd) and Cl₂ molecules.", "Magnetism: no moments survive from a start with parallel spins.", "Band gap (r²SCAN-L): 1.54 eV, indirect, from K to a point near k = (0, 0, 0.2). The least direct gap is 1.91 eV, at a point near k = (0.03, 0.03, 0). Here k is in the reciprocal axes of the conventional cell."]}, "run_times": {"this_calculation": ["The learned potential PET-MAD, first guess at the structure, which DFT may not use (18 atoms): 10 s on 4 vCPUs (AMD EPYC).", "VASP, r²SCAN-L single point (18 atoms, 18 k-points, spin-polarised, light settings): 8.6 min on 4 vCPUs (AMD EPYC).", "The learned potential PET-OMat, finite-difference Hessian to precondition DFT's relaxation, 2 runs (18 atoms): 12 to 14 s each on 4 vCPUs (AMD EPYC).", "VASP, r²SCAN-L relaxation, 2 runs (18 atoms): 9.8 min (18 k-points, 5 steps) and 11 min (4×4×4 k-mesh, 3 steps) on 16 vCPUs (AMD EPYC).", "VASP, r²SCAN-L single point with band energies, 2 runs (18 atoms, 3×3×3 k-mesh): 3.2 min (bands at 14 k-points) and 8.2 min (bands at 61 k-points) on 16 vCPUs (AMD EPYC).", "Together these used 9.1 vCPU-hours."]}}